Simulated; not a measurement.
{"step": "SiH2F2* → SiHF2* + H*", "face": "CoSi₂(110)", "about": "Part of a network of reactions for the thermal atomic layer deposition of CoSi2 on itself. The slab was cut from the crystal at rev-vdW-DF2's lattice (a = 5.349 Å), and is 7.6 Å thick, with its lowest 60% of atoms held and Co and Si outermost. In rev-vdW-DF2 its surface energy is 16% above that of the lowest face that was tried, (111), at chemical potentials midway between those of the film's equilibria with its two neighbouring solids. In rev-vdW-DF2's tests of this slab with Cl, CO and an adatom, a finer k-mesh than the energies' moved an energy of adsorption by up to 0.03 eV (1.8%), a wider cell (where the site was the same) by 0.02 eV (1.3%), and more held layers by 0.03 eV (1.8%), where the percentages are of those energies' mean size.", "method": "Plane-wave PAW DFT in our DFT code. rev-vdW-DF2 made the structures and vibrations, from starts that learned potentials proposed, and r²SCAN+rVV10, optB88-vdW and RPBE are single points on those structures. optB88-vdW is close kin to rev-vdW-DF2, so their agreement shows little, and RPBE has no dispersion, so it binds large fragments too weakly. A star marks what is adsorbed. Each fragment is alone in its cell on a clean face, where a film that grows is crowded and rough. Energies are electronic, with no zero-point energy unless they say so. The slab is Co30Si60, with its lowest 54 atoms held, in a cell of 1.21 nm² by 25 Å, with a dipole correction. Its k-mesh is 2×2 shifted for structures and 3×3 shifted for energies, which are extrapolated from a Gaussian smearing of 0.2 eV. Each energy had a search for lower electronic states. rev-vdW-DF2's also tested for a magnet, and the other methods have spin only where it found one. Wavenumbers are with the slab held still, so by the reduced mass the stretch of a bond to one of its atoms is too low, by up to about half where that atom is much the lighter. Reactants and products are each at their lowest found, and apart, from runs that aren't among those timed here. For a metal complex that any cycle doses, a whole silane, H2, O2, O3 and N2O, that is only among the forms in which it lands from the gas. Free molecules and solids were relaxed in rev-vdW-DF2 too, in cells and meshes of their own, and each method has one cutoff for them and the slab. Atoms count as bonded within 1.22 times the sum of their covalent radii plus 0.1 Å, and hollows of different stacking aren't told apart.", "search": "The learned potential PET-MAD began 18 scans and 40 guesses with the bonds half made, and refined the lowest, which it also tried at 24 other places. Another learned potential climbed from 32 copies of the lowest tops. DFT tried 3 of the lowest paths, and a lower one may exist. Moves between sites and conformers are taken to be faster than the step. One calculator jumped between all these structures, which is the likely cause of any warning on its trajectory's energy.", "known_errors": ["Against 15 barriers of small molecules on Ru, Rh, Ir and NiAl, derived from measurements (three are those of functionals that match molecular beams, one of them RPBE), the mean absolute error was 0.41 eV (46% of the mean size) in rev-vdW-DF2, 0.50 (55%) in r²SCAN+rVV10, 0.35 (39%) in optB88-vdW and 0.16 (18%) in RPBE. On average rev-vdW-DF2 put the 7 from the gas 0.56 eV (77%) too low, the 5 splittings on the surface 0.29 eV (31%) too low and the 3 recombinations 0.28 eV (22%) too high. In rev-vdW-DF2, 29 differences between them of over 0.2 eV (0.87 on average) were 58% off, and 86% had the right sign. So rev-vdW-DF2 missed our pass mark (0.2 eV and 25%, with differences under 50% off and 85% right in sign). RPBE met it. Trends between faces are barely tested. No measured case had a halogen, a precursor or a large ligand, or was on Mo or a silicide.", "A random 162 steps were searched again on PET-MAD alone, about three times as hard and from another seed. In rev-vdW-DF2 its top was over 0.1 eV lower (about 14% of a typical barrier) in 24, and that much higher in 11. Only 10 of the lower ones were converged saddles that lead to the products, and those were at most 0.5 eV lower.", "As a test of the program alone, VASP made r²SCAN+rVV10 single points on the same structures for 1099 steps of smaller fragments without spin. Its barriers differed from our DFT code's by a mean 0.004 eV (0.6% of their mean size), and by at most 0.03."], "outcome": "On the lowest proposed path DFT found no saddle, and its start relaxed straight to the products. The top is no stationary point: DFT relaxed it with its reacting coordinates held where PET-MAD's path was highest, and with springs on any other bond within the adsorbate that was about to part. Its distances from the slab were held too, as a first relaxation slid away from that point or was otherwise unsound.", "in_rev-vdW-DF2": {"apart": {"SiHF2*": "Si to 1 Co and 1 Si; H to 1 Co", "H*": "H to 1 Co and 1 Si"}, "along_the_path": {"top": {"eV_against_the_top_on_the_structures_mesh": 0.0, "parting_Si2–H4_Å": 1.47, "bonded": "no bond to the slab"}, "after": {"eV_against_the_top_on_the_structures_mesh": -0.72, "parting_Si2–H4_Å": 2.4, "bonded": "Si to 1 Co; H to 1 Co and 1 Si"}}, "at_the_top": {"bonds_to_the_slab_Å": "none, and the nearest contact is 3.13 Å", "own_bonds_Å": {"F1–Si2": 1.6, "Si2–H3": 1.48, "Si2–H4": 1.47, "Si2–F5": 1.6}, "bader_charge_e": -0.05, "bader_charges_e": {"F1": -0.87, "Si2": 3.0, "H3": -0.65, "H4": -0.67, "F5": -0.87}, "work_function_eV": {"clean": 5.09, "with_it": 4.74}, "largest_move_of_a_slab_atom_Å": 0.11, "wavenumbers_cm-1": "17i 7 23 43 49 53 300 665 692 818 854 918 935 2223 2273", "structure_Å": "F1 0.00 0.00 3.06; Si2 0.31 1.48 3.58; H3 0.19 1.49 5.05; H4 1.62 1.91 3.05; F5 -0.82 2.45 2.98"}}, "notes": ["SiH2F2* has no energy, as it relaxed to SiHF2* + H*."], "doubts": ["Some of these results are doubtful; see the notes after them."], "notes_on_the_results": {"doubts": ["On PET-MAD the molecule broke as it landed in 45 of 112 tries, so it probably also has a faster way to split than this one."]}, "run_times": ["a search for a fragment's poses with the learned potential PET-MAD (95 atoms): 746 s on 16 vCPUs (AMD EPYC).", "a search for a step's saddles with the learned potential PET-MAD (95 atoms): 1,741 s on 16 vCPUs (AMD EPYC).", "rev-vdW-DF2 search for a saddle and its ends in our DFT code, with the learned potential PET-MAD choosing the steps, 3 runs (95 atoms): 830 to 2,208 s each on 16 vCPUs (AMD EPYC, Intel Xeon).", "rev-vdW-DF2 relaxation of a slab in our DFT code (90 atoms): 25 s on 16 vCPUs (AMD EPYC).", "rev-vdW-DF2 single point on a slab in our DFT code, with a search for lower electronic states, 3 runs (90 to 95 atoms): 59 to 513 s each on 16 vCPUs (AMD EPYC, Intel Xeon).", "r²SCAN+rVV10 single point on a slab in our DFT code, with a search for lower electronic states, 2 runs (90 to 95 atoms): 132 to 515 s each on 16 vCPUs (AMD EPYC, Intel Xeon).", "optB88-vdW single point on a slab in our DFT code, with a search for lower electronic states, 2 runs (90 to 95 atoms): 140 to 154 s each on 16 vCPUs (Intel Xeon).", "RPBE single point on a slab in our DFT code, with a search for lower electronic states, 2 runs (90 to 95 atoms): 35 to 38 s each on 16 vCPUs (AMD EPYC).", "searches for saddles and their ends with a learned potential, and not DFT (95 atoms): 17 s on one shared H100.", "rev-vdW-DF2 relaxation of a held top in our DFT code, with the learned potential PET-MAD choosing the steps (95 atoms): 229 s on 16 vCPUs (Intel Xeon).", "rev-vdW-DF2 force constants of an adsorbate by finite differences in our DFT code (95 atoms): 1,070 s on 16 vCPUs (Intel Xeon)."]}